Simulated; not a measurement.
{"formula": "SrCaCr2O8", "space_group": "I-4m2", "property": "Pockels effect", "method": {"name": "r²SCAN perturbation theory for χ⁽²⁾, the Raman tensors, the Born charges and the vibrations at Γ, in a clamped cell at 0 K and at low optical frequency", "program": "The DFT code, with our own scripts for combining those by Veithen, Gonze and Ghosez's formula", "known_error": "In our tests on ten bulk crystals with gaps over 1.5 eV in r²SCAN, a main entry was typically 16% from the measured one and 0.6 to 1.3 times it, but three or four times off against films of AlN and GaN, and other entries were rougher."}, "notes": ["r is in Voigt's notation, with x, y and z along a, b and c. Symmetry gives the entries that aren't listed, and all change sign in the inverted crystal.", "Each largest value is over all polarisations of the light and directions of the field. The field's sense, which isn't given, is the one that makes r positive, and its parts' signs follow that.", "A field E changes the refractive index n by −n³rE/2.", "A direction in square brackets is a lattice vector's.", "The remaining notes are on the crystal's structure and ground state.", "In a chromate or an alkali metal's vanadate, the gap in r²SCAN can be too wide, as four were by 15 to 23% in our tests."], "values": {"largest_r_pm_per_V": 1.03, "largest_n3r_pm_per_V": 5.98, "largest_n3r_over_the_permittivity_along_the_field_pm_per_V": 0.75, "of_the_largest_r": {"light_polarised": "at θ = 67° from z and φ = 0° from x", "field": "at θ = 33° from z and φ = 0° from x", "electrons_part_pm_per_V": 0.21, "ions_part_pm_per_V": 0.83, "clamped_permittivity_along_the_field": 9.01, "vibrations_that_give_most": [{"frequency_cm-1": 194, "part_pm_per_V": 0.89, "kinetic_energy": "71% on Ca and 22% on O"}, {"frequency_cm-1": 169, "part_pm_per_V": 0.32, "kinetic_energy": "71% on Ca and 21% on O"}, {"frequency_cm-1": 904, "part_pm_per_V": 0.31, "kinetic_energy": "64% on O and 36% on Cr"}]}, "of_the_largest_n3r": {"light_polarised": "at θ = 59° from z and φ = 0° from x", "field": "at θ = 44° from z and φ = 0° from x", "refractive_index": 1.801, "r_pm_per_V": 1.02, "electrons_part_pm_per_V": 0.21, "ions_part_pm_per_V": 0.81, "vibrations_that_give_most": [{"frequency_cm-1": 194, "part_pm_per_V": 0.66, "kinetic_energy": "71% on Ca and 22% on O"}, {"frequency_cm-1": 169, "part_pm_per_V": 0.5, "kinetic_energy": "71% on Ca and 21% on O"}]}, "of_the_largest_n3r_over_the_permittivity": {"light_polarised": "along [101]", "field": "at θ = 67° from z and φ = 0° from x", "refractive_index": 1.817, "r_pm_per_V": 0.95, "electrons_part_pm_per_V": 0.2, "ions_part_pm_per_V": 0.75, "clamped_permittivity_along_the_field": 7.58, "vibrations_that_give_most": [{"frequency_cm-1": 169, "part_pm_per_V": 0.74, "kinetic_energy": "71% on Ca and 21% on O"}, {"frequency_cm-1": 194, "part_pm_per_V": 0.28, "kinetic_energy": "71% on Ca and 22% on O"}]}, "r_pm_per_V": {"r13": 1.02, "r51": 0.79}, "electrons_parts_pm_per_V": {"r13": 0.2, "r51": 0.18}, "ions_parts_pm_per_V": {"r13": 0.82, "r51": 0.62}, "refractive_indices_for_light_polarised": {"across c": 1.774, "along c": 1.88}}, "structure": {"cell": {"a": 7.393, "c": 6.391}, "sites": [["Sr", "2a", 0, 0, 0], ["Ca", "2c", 0, 0.5, 0.25], ["Cr", "2b", 0, 0, 0.5], ["Cr", "2d", 0, 0.5, 0.75], ["O", "8i", 0.1786, 0, 0.653], ["O", "8i", 0.3262, 0, 0.0911]], "relaxed_in": "r²SCAN", "starting_structure": "a calculated one from the Alexandria database"}, "ground_state": {"method": "r²SCAN", "program": "dft", "energy_above_hull_meV_per_atom": 16, "magnetic_order": "none"}, "notes_on_the_results": {"notes": ["The electrons' response keeps r²SCAN's own gap, which is about 2.7 eV on its k-mesh, though a mesh can miss the band edges. The cell is clamped, as above its acoustic resonances, so the part that a piezoelectric strain adds is left out."]}, "run_times": {"this_property": ["r²SCAN DFPT Raman tensors and χ⁽²⁾ with their ground state (12 atoms, 4×4×4 k-mesh, further k-points of its own for the field's response): 24 s on 16 vCPUs (Intel Xeon).", "r²SCAN DFPT Γ-point phonons, permittivity and Born charges with their ground state (12 atoms, 5×5×5 k-mesh, further k-points of its own for the field's response): 27 s on 16 vCPUs (AMD EPYC).", "Together these used 14 vCPU-minutes."]}}